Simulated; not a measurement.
{"formula": "NiMnFeS3", "space_group": "P2_1/m", "property": "band gap", "method": {"name": "HSE06, without phonons or spin–orbit coupling", "program": "dft", "known_error": "In our tests HSE06 left no gap in two magnets that are measured to have one of about 1 eV or more."}, "notes": ["The calculation keeps the crystal's symmetry, so it could miss a gap that needs orbitals or charges to order, or atoms to pair.", "The remaining notes are on the crystal's structure and ground state.", "r²SCAN+rVV10 can give a metal moments that are too large, or that the real one lacks, and can choose the wrong order."], "caution": "Some of these results are doubtful; see the notes after them.", "structure": {"cell": {"a": 6.477, "b": 3.505, "c": 9.253, "beta": 98.34}, "sites": [["Ni", "2e", 0.0631, 0.25, 0.4192], ["Mn", "2e", 0.221, 0.25, 0.697], ["Fe", "2e", 0.617, 0.25, 0.0862], ["S", "2e", 0.5664, 0.25, 0.8388], ["S", "2e", 0.7353, 0.25, 0.497], ["S", "2e", 0.9483, 0.25, 0.179]], "relaxed_in": "r²SCAN+rVV10", "starting_structure": "a calculated one from the Open Quantum Materials Database"}, "values": {"band_gap_eV": 0.0}, "ground_state": {"method": "r²SCAN+rVV10", "program": "dft", "energy_above_hull_meV_per_atom": 141, "band_gap_eV": 0.0, "magnetic_order": "antiferromagnetic"}, "notes_on_the_results": {"notes": ["HSE06's state is the lower of two that were found with the d or f orbitals filled differently, by 7 meV per atom.", "The remaining notes are on the crystal's structure and ground state.", "Against the structure on which the magnetic orders were first compared, the lowest one's relaxation strains the crystal by up to 1.4% and shifts atoms by up to 0.11 Å.", "The ground state's bands, in r²SCAN+rVV10, touch or overlap only slightly, and that functional can close a real gap."]}, "run_times": {"this_property": ["HSE06 single point with band energies, 2 runs (24 atoms, 36 k-points, bands at 10 k-points, spin-polarised): 91 s to 4.2 min each on 32 vCPUs (AMD EPYC).", "PBEsol+U single point, 2 runs (24 atoms, 6 k-points, spin-polarised): 15 to 16 s each on 4 vCPUs (AMD EPYC).", "PBEsol+U search for the lowest filling of the orbitals (24 atoms, 6 k-points, spin-polarised, light settings): 9.9 min on 4 vCPUs (AMD EPYC).", "Together these used 3.7 vCPU-hours."]}}